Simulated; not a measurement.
{"formula": "MgAl2O4", "space_group": "Fd-3m", "property": "the elastic constants, and the bulk, shear and Young's moduli", "method": {"name": "small strains, starting from the crystal as relaxed in LAK", "program": "VASP 6.6.1", "run_in": "LAK", "as_run": ["VASP strained the relaxed crystal, in LAK."], "in_general": "The cell is strained slightly along each independent direction, its atoms are relaxed, and the elastic constants are read from the stresses, in the ground state's own method and magnetic order. The moduli are Hill's means for a dense polycrystal at 0 K. They say how a perfect crystal gives at first, and nothing of when it yields or breaks. Our DFT code, VASP or ABINIT gives the forces and stresses, and our own scripts fit the constants to them. Outside our DFT code they also relax the atoms, and they correct VASP's stress for its cutoff."}, "notes": ["VASP strained the relaxed crystal, in LAK."], "structure": {"origin_choice": 2, "cell": {"a": 8.101}, "sites": [["Mg", "8a", 0.125, 0.125, 0.125], ["Al", "16d", 0.5, 0.5, 0.5], ["O", "32e", 0.2635, 0.2635, 0.2635]], "relaxed_in": "LAK", "starting_structure": "a measured one from the Crystallography Open Database"}, "values": {"bulk_modulus_in_GPa": 203, "shear_modulus_in_GPa": 111, "Young's_modulus_in_GPa": 282}, "notes_on_the_results": {"notes": ["Elastic constants in GPa (atoms relaxed under strains of about 1%): C₁₁ = 290, C₁₂ = 159, C₄₄ = 159.", "A polycrystal, by Hill's mean: bulk modulus 203 GPa, shear modulus 111 GPa, Young's modulus 282 GPa, Poisson's ratio 0.27."]}, "run_times": {"this_calculation": ["The learned potential PET-OMat, finite-difference Hessian to precondition DFT's relaxation, 2 runs (14 atoms): 9 to 10 s each on 4 vCPUs (AMD EPYC).", "VASP, LAK relaxation in a fixed cell for the elastic constants, 2 runs (14 atoms, 5×5×5 k-mesh, 3 steps): 1.7 to 2.3 min each on 16 vCPUs (AMD EPYC).", "Together these used 64 vCPU-minutes."]}}